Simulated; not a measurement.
{"formula": "Mg2V2O7", "space_group": "C2/c", "property": "electric field gradients and quadrupole couplings", "method": {"name": "r²SCAN", "program": "dft", "known_error": "In our tests on 74 crystals, 83 quadrupole couplings of various elements lay typically 10% from the measured ones, and within 25% four times in five, though small ones can be far off."}, "notes": ["The gradients are for atoms at rest. Vzz is the tensor's principal value of largest size. A coupling is the size of eQVzz/h, for the isotope's tabulated quadrupole moment Q (Stone, IAEA, INDC(NDS)-0833, 2021). A site's number counts its element's sites in the structure's order.", "The remaining notes are on the crystal's structure and ground state.", "In our tests on thirteen oxides of pentavalent V, the gap in r²SCAN was from 13% narrower than the measured one to 30% wider, and more often wider."], "values": {"sites": {"Mg": {"Vzz_1e21_V_per_m2": 1.31, "asymmetry": 0.36, "isotope": "25Mg", "quadrupole_coupling_size_MHz": 6.28, "highest_NQR_line_MHz": 1.84}, "V": {"Vzz_1e21_V_per_m2": 3.19, "asymmetry": 0.5, "Vzz_axis": "towards a neighbouring O", "isotope": "51V", "quadrupole_coupling_size_MHz": 4.02, "highest_NQR_line_MHz": 0.838}, "O1": {"Vzz_1e21_V_per_m2": 4.24, "asymmetry": 0.26, "isotope": "17O", "quadrupole_coupling_size_MHz": 2.62, "highest_NQR_line_MHz": 0.777}, "O2": {"Vzz_1e21_V_per_m2": -3.29, "asymmetry": 0.68, "isotope": "17O", "quadrupole_coupling_size_MHz": 2.03, "highest_NQR_line_MHz": 0.567}, "O3": {"Vzz_1e21_V_per_m2": 2.59, "asymmetry": 0.54, "isotope": "17O", "quadrupole_coupling_size_MHz": 1.6, "highest_NQR_line_MHz": 0.457}, "O4": {"Vzz_1e21_V_per_m2": -2.29, "asymmetry": 0.58, "isotope": "17O", "quadrupole_coupling_size_MHz": 1.42, "highest_NQR_line_MHz": 0.403}}}, "structure": {"cell": {"a": 7.51, "b": 8.291, "c": 10.124, "beta": 111.64}, "sites": [["Mg", "8f", 0.1764, 0.0742, 0.4792], ["V", "8f", 0.2413, 0.2609, 0.7926], ["O", "4e", 0, 0.6781, 0.25], ["O", "8f", 0.1112, 0.094, 0.1042], ["O", "8f", 0.2203, 0.2638, 0.3628], ["O", "8f", 0.2221, 0.4105, 0.1177]], "relaxed_in": "r²SCAN", "starting_structure": "a guess, made by putting other elements into another crystal's structure, and relaxing or resizing it with learned potentials"}, "ground_state": {"method": "r²SCAN", "program": "dft", "energy_above_hull_meV_per_atom": 9, "magnetic_order": "none"}, "notes_on_the_results": {"notes": ["By Löwdin's projections, V's d orbitals hold 3.24 electrons, and dxy + dx²−y² − (dxz + dyz)/2 − dz² is +0.13, with z along the axis of Vzz. These counts move charge from anions to cations, so they compare only between sites with like neighbours, and to about 0.03 electron. A positive imbalance makes Vzz more positive, but uneven p orbitals, which aren't counted, often outweigh it.", "The remaining notes are on the crystal's structure and ground state.", "The crystal lies 9 meV per atom above another structure of this formula, a measured one (COD 9009746) in space group P2_1/c."]}, "run_times": {"this_property": ["r²SCAN single point with electric field gradients (22 atoms, 144 k-points): 9 s on 16 vCPUs (AMD EPYC).", "r²SCAN single point (22 atoms, 144 k-points): 11 s on 16 vCPUs (AMD EPYC).", "Together these used 5.3 vCPU-minutes."]}}